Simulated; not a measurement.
{"formula": "Ba2TiSi2O8", "space_group": "P4bm", "property": "point defect", "of": {"defect": "Ti on Si's site"}, "method": {"name": "HSE06 supercell at one k-point, with the atoms held where r²SCAN left them after a search in PBEsol, and corrected for its size", "program": "VASP 6.6.1, with our DFT code for the band gap and the permittivities, and pydefect 0.10.1 for the correction", "known_error": "This sort of defect wasn't checked systematically, but donors' levels deeper than 0.1 eV were 0.3 eV from measured ones on average, and anion vacancies' 0.5 eV; it binds localised holes less deeply than our study in r²SCAN, by up to 2 eV in the widest gaps."}, "notes": ["Charges from +2 to −2 were calculated, in a supercell of 52 atoms whose images lie 10.0 Å apart. There, at one mean-value k-point, away from Γ, VASP relaxed 21 defect structures with PBEsol, and then, with r²SCAN, the best at each charge that the defect held. A relaxation stops, often at its first step in the second functional, once it is predicted to gain under 4 meV more in the first or 8 meV in the second, and that gain is counted. One that runs out of steps may have up to 50 meV left. The size correction (after Kumagai and Oba) uses a static permittivity of 8.1 to 16.4 by axis.", "An electron that might trap itself beside it wasn't sought.", "The remaining notes are on the crystal's structure and ground state.", "In a wide-gap oxide of Ti, V, Nb, Ta, Mo or W, the gap in r²SCAN is typically 0 to 15% below the measured edge of absorption, by our tests."], "caution": "Some of these results are doubtful; see the notes after them.", "structure": {"cell": {"a": 8.552, "c": 5.214}, "sites": [["Ba", "4c", 0.1731, 0.6731, 0], ["Ti", "2a", 0, 0, 0.4596], ["Si", "4c", 0.3719, 0.8719, 0.4831], ["O", "2a", 0, 0, 0.7833], ["O", "2b", 0.5, 0, 0.3673], ["O", "4c", 0.3736, 0.8736, 0.7884], ["O", "8d", 0.0772, 0.2073, 0.3518]], "relaxed_in": "r²SCAN", "starting_structure": "a measured one from the Crystallography Open Database"}, "values": {"stable_charges": null, "transition_levels": null}, "ground_state": {"method": "r²SCAN", "program": "our DFT code", "energy_above_hull_meV_per_atom": 0, "magnetic_order": "none"}, "notes_on_the_results": {"notes": ["VASP then ran HSE06 on six of the defect's structures and on the perfect cell, with the atoms held. Those are the states that were stable in r²SCAN or might become so, with any other spin that lay lowest in PBEsol but that neither of the two could hold, and the hybrid hasn't tested any other charge. The valence-band top is the perfect cell's highest level, moved by r²SCAN's step from its k-point to the true top, and the gap of 5.8 eV is HSE06's by our DFT code.", "Its levels in HSE06 aren't settled, since not every run finished soundly.", "Counting from the valence-band top, the study from r²SCAN's energies, in the same gap, has (+2/+1) unsettled at 0.33 eV; (+1/0) at 0.99 eV; (0/−1) at 5.13 eV. That study's energy at a charge of +1 isn't plain r²SCAN's, whose self-interaction tends to spread a carrier. The trapped hole's energy is taken from its orbital, as calculated in the same structure without that carrier.", "These further numbers aren't settled. By HSE06's own states, at +2, +1 and 0, the metastable (+1/0) lies 0.54 eV above the valence-band top, and (+2/0) lies 0.75 eV above the valence-band top."]}, "run_times": {"this_property": ["Our DFT code, r²SCAN single point (26 atoms, 24 k-points): 9 s on 4 vCPUs (Intel Xeon 6975P-C).", "Our DFT code, HSE06 single point with band energies (26 atoms, 16 k-points, bands at 5 k-points): 2.0 min on 16 vCPUs (AMD EPYC).", "Our DFT code, r²SCAN single point with band energies (26 atoms, 54 k-points, bands at 4 k-points): 25 s on 4 vCPUs (Intel Xeon 6975P-C).", "Our DFT code, r²SCAN DFPT Γ-point phonons, permittivity and Born charges with their ground state (26 atoms, 24 k-points, further k-points of its own for the field's response): 98 s on 16 vCPUs (AMD EPYC).", "pydefect, finite-size charge corrections, 33 runs: 2 to 3 s each on 4 vCPUs, summing to 74 s.", "Its runs, timed or not, include those on the perfect crystal, and the semilocal search for the defect's structures."]}}